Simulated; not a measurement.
{"formula": "Sc3PdGe3", "space_group": "C2/m", "property": "orbital make-up of the electronic states", "method": {"name": "r²SCAN, with Löwdin's projections of the states", "program": "our DFT code", "known_error": "In our tests on 61 crystals, our DFT code and VASP agreed within 0.05 eV on a centre and 1 point on a share nine times in ten, but another choice of orbitals often changes a share by 10 to 60% of itself, and typically moves a centre by 0.1 eV, or by 0.3 for an early metal's d and 0.7 for a metal's p."}, "notes": ["Our DFT code projects the states on free atoms' orbitals, made orthogonal by Löwdin's method, and our own script averages over energy, so counts and shares are approximate.", "A shell's centre is the mean energy of the middle 80% of its filled states, over all its element's atoms, and its marks are the means around their 10% and 90% points. Its count includes its share of the bonds, so a formally empty shell has one too.", "Energies are from the Fermi level, and states are counted down to −12 eV, or −17 for Sc 3d, Ge 4s and Ge 4p. A shell may have gaps between its marks, so its centre is a mean and needn't be a level. Weight in a distant band can pull a mark far out, and the centre too.", "Densities of states are of both spins, and are converged to about 5%, except beside narrow peaks and in dips. Those at the Fermi level are averaged over about 0.1 eV, so beside a steep edge they take in its tail.", "The rest of the states lies in shells that aren't named, such as most elements' outer s, or in no orbital, as between the atoms. Most metals' empty p shells aren't projected on, so their neighbours' counts and shares take in part of that weight.", "The d shell of Sc is wide enough to take in part of the neighbours' states, so its weight in the filled states and at the Fermi level can be too high."], "structure": {"cell": {"a": 10.199, "b": 4.09, "c": 13.136, "beta": 109.54}, "sites": [["Sc", "4i", 0.024, 0, 0.3768], ["Sc", "4i", 0.1001, 0, 0.9225], ["Sc", "4i", 0.2343, 0, 0.225], ["Pd", "4i", 0.2639, 0, 0.5996], ["Ge", "4i", 0.3731, 0, 0.9246], ["Ge", "4i", 0.3757, 0, 0.4471], ["Ge", "4i", 0.4791, 0, 0.7692]], "relaxed_in": "r²SCAN", "starting_structure": "a calculated one from the Alexandria database"}, "values": {"filled_shells": {"Sc 3d": {"electrons_per_atom": 1.9, "centre_eV": -1.92, "lower_mark_eV": -6.2, "upper_mark_eV": -0.3}, "Pd 4d": {"electrons_per_atom": 9.3, "centre_eV": -3.9, "lower_mark_eV": -5.3, "upper_mark_eV": -2.1}, "Ge 4s": {"electrons_per_atom": 1.4, "centre_eV": -9.05, "lower_mark_eV": -11.0, "upper_mark_eV": -4.7}, "Ge 4p": {"electrons_per_atom": 3.2, "centre_eV": -3.09, "lower_mark_eV": -6.3, "upper_mark_eV": -1.0}}, "states_at_the_fermi_level_per_eV_per_atom": 0.41, "mean_states_per_eV_per_atom_in_ranges_from_the_fermi_level": {"−1.5 to 0 eV": 0.48, "−0.3 to 0 eV": 0.38, "0 to 0.3 eV": 0.35, "0 to 1.5 eV": 0.51}, "shares_at_the_fermi_level_percent": {"Sc 3d": 66, "Ge 4p": 22, "Pd 4d": 6, "Ge 4s": 1, "the rest": 6}, "states_at_the_fermi_level_per_eV_per_atom_of_its_element": {"Sc 3d": 0.62, "Pd 4d": 0.17, "Ge 4s": 0.007, "Ge 4p": 0.21}}, "ground_state": {"method": "r²SCAN", "program": "our DFT code", "energy_above_hull_meV_per_atom": 11, "magnetic_order": "none"}, "notes_on_the_results": {"notes": ["Within 1.5 eV of the Fermi level the density of states, per eV and atom and averaged over about 0.1 eV, is highest (0.75) at +0.45 eV. Within 1.5 eV of the Fermi level it is lowest (0.34) at +0.20 eV."]}, "run_times": {"this_property": ["Our DFT code, r²SCAN single point with density of states (14 atoms, 10×10×10 k-mesh, 18×18×18 k-mesh for the density of states): 4.0 min on 16 vCPUs (AMD EPYC)."]}}